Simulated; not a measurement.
{"material": "amorphous As₃₁Se₆₉", "family": "infrared chalcogenide glasses", "design": {"base": "Se", "second": "As", "second_percent": 31, "third": null, "third_percent": 0, "fourth": null, "fourth_percent": 0}, "nominal_atomic_percent": {"As": 31.0, "Se": 69.0}, "method": "One cell of this glass, which learned potentials quenched from the melt and DFT then relaxed. One cell's values scatter about the glass's. The melts were cooled under a load, which was chosen to bring six trial glasses near their measured densities. So fast a quench leaves more disorder than a real glass has, and the composition may really crystallise or unmix. VASP then calculated the cells in r²SCAN+rVV10 at one k-point, without spin. A cell counts as relaxed if no force is over 0.15 eV/Å. A learned potential proposes how the ions follow a strain or a field, and directions in which it slides are pinned. That can leave one cell's modulus a fifth too high. The moduli are Voigt's averages, an upper bound. Neighbours are counted within 0.4 Å of the sum of their covalent radii but not across four-membered rings, and their means are over the atoms. The mean bond length averages each kind of bond's median. The formation energy is from the elements' crystals and molecules, whose runs had their own cutoff and k-meshes, with no correction. The electrons' responses are plain r²SCAN's. The spectrum is of independent electrons on a finer mesh, with the empty bands raised by HSE06's shift. Tauc's line is fitted where α is 100,000 to 400,000 per cm. The index is at 1550 nm, from that spectrum alone. The index leaves out the defects' absorption, below the Tauc gap or under 0.25 eV in r²SCAN. A nearly gapless cell's index can be a fifth from the others'.", "check_against_measurements": {"summary": "Against measurements on chalcogenide films and glasses, this method's mean error, and its root-mean-square error in a change, were: density 3% low and 4% (32 cases, and 1 with no value); Young's modulus 14% low and 20% (32 cases); index 7% high and 11% (18 cases); dielectric constant κ 4% high and 24% (8 cases, and 2 with no value); Tauc gap 22% low and 29% (27 cases). Over amorphous materials of all sorts, they were 1% high and 2% for 50 bond lengths, and 1% high and 13% for 53 coordination numbers. Between like materials the Tauc gap did no better than predicting no change. There were too few cases to judge dielectric constant κ. No formation energy or thermal conductivity was compared.", "properties": {"density": {"bar": "met", "least_change_taken_as_resolved": "10%"}, "Young's modulus": {"bar": "missed, with an error in a change of 20%, against a bar of 13% and 44% for predicting no change", "least_change_taken_as_resolved": "22%"}, "refractive index": {"bar": "missed, with an error in a change of 11%, against a bar of 3.5% and 22% for predicting no change", "least_change_taken_as_resolved": "13%"}, "mean bond length": {"bar": "missed, with an error in a change of 2.7% among films, against a bar of 2% and 22% for predicting no change", "least_change_taken_as_resolved": "4%"}, "mean coordination number": {"bar": "missed, with an error in a change of 13% (15% among films), against a bar of 10% and 69% for predicting no change", "least_change_taken_as_resolved": "17%"}}, "failed": {"Tauc gap, between like materials": "an error in a change of 29%, against a bar of 9% and 24% for predicting no change"}}, "atoms_in_the_cell": {"As": 30, "Se": 67}, "density_g_per_cm3": 4.438, "youngs_modulus_gpa": 16.807, "mean_coordination": 2.309, "mean_bond_length_angstrom": 2.421, "formation_energy_ev_per_atom": 0.006, "bulk_modulus_gpa": 14.291, "shear_modulus_gpa": 6.444, "failures": [], "structure_from_the_learned_potential": {"cubic_cell_side_angstrom": 14.255, "positions_angstrom": {"As": [[0.746, 13.21, 11.856], [11.899, 0.032, 8.115], [11.691, 3.591, 8.172], [6.573, 9.783, 7.244], [13.889, 8.12, 6.962], [11.968, 11.857, 10.623], [0.505, 9.607, 3.018], [13.633, 5.134, 13.991], [1.882, 10.722, 5.495], [2.497, 3.942, 12.127], [4.48, 7.687, 10.21], [3.586, 13.643, 4.713], [9.919, 8.871, 12.349], [3.539, 10.445, 12.025], [9.998, 13.824, 0.445], [4.263, 1.766, 10.301], [0.676, 1.747, 0.101], [5.311, 6.34, 2.319], [8.816, 0.681, 3.713], [11.709, 7.734, 2.306], [2.679, 4.301, 3.837], [8.561, 11.992, 5.072], [13.97, 13.799, 5.603], [11.873, 5.488, 5.236], [6.318, 8.762, 13.856], [12.195, 2.262, 4.419], [8.129, 7.275, 9.419], [4.38, 3.442, 1.462], [5.738, 0.554, 1.195], [1.129, 0.539, 8.514]], "Se": [[8.396, 5.58, 13.44], [10.495, 11.219, 12.439], [3.576, 8.423, 13.233], [7.555, 1.376, 10.034], [4.761, 6.915, 7.907], [10.39, 13.459, 9.784], [6.769, 5.621, 4.089], [3.092, 9.57, 9.761], [2.285, 2.571, 9.195], [1.992, 8.56, 6.65], [7.132, 10.104, 4.887], [8.806, 9.111, 0.171], [1.305, 11.05, 12.778], [14.103, 5.867, 6.132], [11.583, 10.023, 9.032], [8.428, 3.546, 10.519], [11.455, 10.199, 2.35], [13.359, 14.153, 0.335], [7.009, 12.257, 13.353], [10.751, 3.44, 10.44], [3.542, 1.228, 1.97], [8.515, 8.385, 7.342], [3.748, 10.357, 3.988], [10.387, 5.339, 7.158], [8.084, 12.75, 2.862], [4.305, 3.357, 5.293], [2.239, 0.596, 12.871], [6.545, 5.593, 8.627], [8.948, 6.057, 1.382], [0.561, 5.536, 9.496], [11.614, 0.323, 13.069], [13.486, 10.831, 1.413], [1.745, 6.177, 11.484], [2.631, 9.75, 1.966], [2.758, 4.733, 0.185], [14.118, 2.287, 5.784], [14.096, 7.411, 2.33], [11.087, 7.675, 4.672], [8.233, 0.008, 13.085], [13.654, 3.312, 2.754], [5.998, 8.637, 2.015], [5.865, 1.728, 8.46], [13.371, 1.173, 9.684], [4.885, 13.18, 13.74], [5.885, 2.487, 14.038], [12.199, 14.093, 4.059], [13.611, 7.545, 9.322], [12.167, 8.276, 13.069], [13.243, 11.214, 5.808], [3.326, 1.38, 6.144], [7.498, 11.887, 8.181], [3.411, 6.538, 3.865], [10.438, 1.757, 7.263], [3.38, 12.242, 6.723], [6.64, 8.949, 10.308], [6.763, 1.75, 3.883], [8.045, 4.212, 2.703], [12.004, 5.984, 12.451], [6.196, 6.402, 13.215], [2.048, 12.989, 9.84], [1.329, 13.397, 3.804], [7.091, 13.385, 6.419], [12.036, 4.482, 1.461], [13.722, 3.083, 12.724], [11.208, 11.103, 6.97], [9.853, 1.62, 1.687], [4.73, 3.999, 11.093]]}}, "structure_relaxed_by_dft": {"cubic_cell_side_angstrom": 14.129, "positions_angstrom": {"As": [[0.68, 13.139, 11.727], [11.798, 0.006, 8.037], [11.523, 3.635, 8.06], [6.459, 9.662, 7.068], [13.593, 7.958, 6.91], [11.862, 11.752, 10.618], [0.382, 9.696, 3.022], [13.603, 5.234, 13.78], [1.772, 10.626, 5.565], [2.54, 3.793, 11.883], [4.41, 7.571, 10.11], [3.683, 13.391, 4.68], [9.77, 8.982, 12.341], [3.459, 10.346, 11.894], [9.846, 14.037, 0.412], [4.349, 1.547, 10.071], [0.762, 1.825, 0.042], [5.365, 6.222, 2.394], [8.847, 0.7, 3.822], [11.584, 7.664, 2.142], [2.906, 4.022, 3.614], [8.601, 11.898, 5.131], [13.998, 13.782, 5.44], [11.541, 5.415, 5.042], [6.194, 8.658, 13.754], [12.057, 2.192, 4.25], [8.041, 7.199, 9.347], [4.27, 3.338, 1.406], [5.834, 0.399, 1.374], [1.101, 0.545, 8.386]], "Se": [[8.371, 5.554, 13.555], [10.499, 11.279, 12.571], [3.493, 8.33, 13.142], [7.538, 1.271, 9.781], [4.609, 6.79, 7.809], [10.276, 13.343, 9.724], [6.66, 5.703, 4.379], [2.947, 9.415, 9.684], [2.343, 2.512, 9.123], [1.838, 8.39, 6.535], [7.134, 10.043, 4.765], [8.674, 9.11, 0.32], [1.237, 10.984, 12.651], [13.784, 5.742, 5.934], [11.35, 9.765, 9.258], [8.294, 3.478, 10.391], [11.237, 10.145, 2.309], [13.31, 14.128, 0.365], [7.187, 12.389, 13.072], [10.617, 3.436, 10.322], [3.558, 1.088, 1.93], [8.412, 8.262, 7.223], [3.684, 10.285, 4.117], [10.075, 5.241, 6.991], [8.385, 12.617, 2.844], [4.359, 3.35, 5.346], [2.252, 0.604, 12.683], [6.422, 5.516, 8.556], [8.828, 6.077, 1.652], [0.677, 5.393, 9.253], [11.6, 0.396, 12.941], [13.219, 10.901, 1.391], [1.814, 6.053, 11.255], [2.594, 9.599, 2.083], [2.81, 4.705, 0.063], [14.088, 2.133, 5.572], [13.961, 7.48, 2.266], [10.841, 7.633, 4.486], [8.178, 0.418, 12.845], [13.57, 3.363, 2.72], [5.813, 8.566, 2.032], [5.876, 1.632, 8.176], [13.248, 1.229, 9.569], [5.01, 13.011, 13.699], [6.143, 2.482, 0.127], [12.126, 13.894, 3.98], [13.412, 7.29, 9.241], [12.084, 8.363, 12.82], [12.775, 10.993, 5.937], [3.308, 1.331, 6.047], [7.336, 11.731, 8.091], [3.185, 6.37, 3.48], [10.386, 1.739, 7.097], [3.352, 12.148, 6.761], [6.567, 8.896, 10.169], [6.71, 1.54, 4.058], [8.022, 4.282, 3.052], [11.971, 6.066, 12.222], [6.157, 6.276, 13.192], [1.904, 12.795, 9.673], [1.453, 13.254, 3.665], [7.027, 13.295, 6.343], [12.001, 4.532, 1.383], [13.658, 3.142, 12.545], [10.859, 10.82, 7.176], [9.794, 1.84, 1.822], [4.83, 3.731, 11.012]]}}, "run_times": ["melt and quench on a learned NEP in LAMMPS, and an anneal on PET-MAD-S 1.6, 6 runs (97 to 103 atoms): 758 to 1,404 s each on 4 vCPUs (AMD EPYC, Intel Xeon).", "r²SCAN+rVV10 relaxation in VASP, 6 runs (97 to 103 atoms): 374 to 1,556 s each on 16 vCPUs (AMD EPYC).", "r²SCAN response to a field in VASP, 3 runs (97 to 103 atoms): 1,723 to 3,752 s each on 16 vCPUs (AMD EPYC, Intel Xeon).", "r²SCAN+rVV10 force constants in VASP, 3 runs (97 to 103 atoms): 429 to 570 s each on 16 vCPUs (Intel Xeon).", "r²SCAN+rVV10 elastic constants in VASP, 6 runs (97 to 103 atoms): 664 to 1,472 s each on 16 vCPUs (AMD EPYC, Intel Xeon).", "HSE06 levels in VASP, 4 runs (97 to 103 atoms): 183 to 264 s each on 16 vCPUs (AMD EPYC, Intel Xeon).", "r²SCAN optical spectrum in VASP, 4 runs (97 to 103 atoms): 661 to 1,340 s each on 16 vCPUs (AMD EPYC).", "r²SCAN response to a field in VASP, with no result: 77 s on 16 vCPUs (Intel Xeon)."]}